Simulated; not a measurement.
{"formula": "Ba3Sn2Ge4", "space_group": "C2/m", "property": "relaxed structure and formation energy", "method": {"name": "r²SCAN", "program": "dft", "known_error": "On alloys and other crystals with few anions or none in our tests, it missed measured formation enthalpies by 0.05 eV per atom and volumes by 1.5% on average. Its competing phases and elements may have used any of our builds. Put on one zero, their energies agreed within 0.13 meV per atom in nine of ten, but about one magnetic run in fifty ended in another state."}, "notes": ["The values with spin–orbit coupling rest on a further run, with no atom moved. All the others leave it out.", "The hull is built from a list of measured and predicted phases of these elements, in the same method. Most of those were relaxed by a learned potential and then loosely by DFT, which in a few left the potential's cell as it was.", "The states at the Fermi level are averaged over about 0.1 eV.", "A label such as Ba1 counts that element's sites, in the structure's order.", "The formation energy is relative to bcc Ba, grey Sn and diamond Ge.", "Our list of phases has no other structure of this formula, so none was compared.", "r²SCAN puts grey tin, the reference for Sn, about 0.1 eV per atom too far below white tin, the metal (against the real difference in Mehl et al., arXiv:2010.07168). So a metal's formation energy can be about 0.1 eV too high for each Sn atom, as our fit to measured intermetallics also finds, with a wide scatter. That changes its energy above the hull only where elemental Sn is a competing phase."], "caution": "Some of these results are doubtful; see the notes after them.", "values": {"formation_energy_eV_per_atom": -0.625, "energy_above_hull_meV_per_atom": 28, "cohesive_energy_eV_per_atom": 3.75, "band_gap_eV": 0.0, "states_at_fermi_level_per_eV_per_atom": 0.06, "unenhanced_sommerfeld_coefficient_mJ_per_K2_per_mol_of_atoms": 0.14, "density_g_per_cm3": 5.66, "volume_Å3_per_atom": 30.63, "magnetic_order": "none", "formation_energy_with_spin_orbit_eV_per_atom": -0.625, "band_gap_with_spin_orbit_eV": 0.0, "states_at_fermi_level_with_spin_orbit_per_eV_per_atom": 0.06, "dimensions_of_bonding": 3, "is_polar": false, "nearest_neighbours_Å": {"Ge–Ge": 2.57, "Sn–Ge": 2.78, "Ba–Ge": 3.31}, "neighbours": {"Ba1": "2 Ge at 3.33 Å and 4 Sn at 3.47 Å", "Ba2": "5 Ge (1 at 3.31, 2 at 3.33 and 2 at 3.36 Å) and 1 Sn at 3.52 Å [2 more Sn at 3.96 Å]", "Sn": "3 Ge (2 at 2.78 and 1 at 2.81 Å) and 3 Ba (2 at 3.47 and 1 at 3.52 Å) [2 more Ba at 3.96 Å]", "Ge1": "1 Ge at 2.57 Å, 2 Sn at 2.78 Å and 3 Ba (1 at 3.31 and 2 at 3.36 Å)", "Ge2": "2 Ge at 2.67 Å, 1 Sn at 2.81 Å and 3 Ba at 3.33 Å [1 more Ba at 3.96 Å]"}, "lowest_mixture_of_other_formulas": [{"formula": "BaGe2", "space_group": "Pnma", "share_of_atoms": 0.667, "formation_energy_eV_per_atom": -0.631, "structure_is_from": "the Materials Project"}, {"formula": "BaSn2", "space_group": "P-3m1", "share_of_atoms": 0.333, "formation_energy_eV_per_atom": -0.696, "structure_is_from": "the Materials Project"}], "energy_above_that_mixture_meV_per_atom": 28}, "structure": {"cell": {"a": 13.364, "b": 4.417, "c": 9.341, "beta": 88.76}, "sites": [["Ba", "2a", 0, 0, 0], ["Ba", "4i", 0.3233, 0, 0.3264], ["Sn", "4i", 0.4166, 0, 0.7427], ["Ge", "4i", 0.0867, 0, 0.4374], ["Ge", "4i", 0.2443, 0, 0.9203]], "relaxed_in": "r²SCAN", "before_relaxation": {"source": "a calculated one from the Alexandria database", "space_group": "C2/m", "cell": {"a": 13.124, "b": 4.491, "c": 9.899, "beta": 101.02}, "sites": [["Ba", "2a", 0, 0, 0], ["Ba", "4i", 0.3378, 0, 0.329], ["Sn", "4i", 0.3841, 0, 0.7217], ["Ge", "4i", 0.0532, 0, 0.4008], ["Ge", "4i", 0.2769, 0, 0.9499]]}}, "notes_on_the_results": {"notes": ["DFT reaches this structure both by itself and after a learned potential has taken the relaxation's first steps. No distortion of lower symmetry was looked for, except any that an order of spins or orbitals brings, so the crystal may be unstable against one.", "The crystal's relaxation moved far from the starting structure.", "No moments survive from a start with parallel spins.", "It has no gap, as the valence and conduction bands overlap, by at least 0.26 eV.", "With spin–orbit coupling it has no gap, as the valence and conduction bands overlap by at least 0.21 eV. Without it there is none, as they overlap by at least 0.26 eV. The two overlaps come from different k-points, so a change in them needn't all be the coupling's."]}, "run_times": {"relaxation_and_ground_state": ["The learned potential PET-MAD, first guess at the structure, which DFT may not use (9 atoms): 14 s on 4 vCPUs (AMD EPYC).", "r²SCAN single point, 3 runs (9 atoms): from 8 s (120 k-points, light settings) to 15 s (30 k-points, spin-polarised) on 4 vCPUs (AMD EPYC), summing to 34 s.", "r²SCAN single point, 2 runs (9 atoms): 7 s (120 k-points, spin-polarised, light settings) and 9 s (324 k-points) on 16 vCPUs (AMD EPYC).", "r²SCAN relaxation, 5 runs (9 atoms): from 8 s (144 k-points, 2 steps) to 23 s (144 k-points, 12 steps) on 16 vCPUs (AMD EPYC), summing to 67 s.", "r²SCAN single point with band energies, 2 runs (9 atoms, 162 k-points): 14 s (bands at 236 k-points) and 17 s (bands at 65 k-points) on 16 vCPUs (AMD EPYC).", "r²SCAN single point with band energies (9 atoms, 162 k-points, bands at 30 k-points): 24 s on 4 vCPUs (AMD EPYC).", "r²SCAN single point with density of states (9 atoms, 81 k-points, 648-point k-mesh for the density of states): 13 s on 16 vCPUs (AMD EPYC).", "r²SCAN+SOC single point with density of states (9 atoms, 81 k-points, 648-point k-mesh for the density of states): 3.5 min on 16 vCPUs (AMD EPYC).", "r²SCAN+SOC single point with band energies (9 atoms, 81 k-points, bands at 11 k-points): 13 s on 16 vCPUs (AMD EPYC).", "Together these used 99 vCPU-minutes."]}}